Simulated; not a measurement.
{"formula": "Cu3Sn(PO4)4", "space_group": "Pm", "property": "Bader charges", "method": {"name": "r²SCAN, with Bader's analysis of the density", "program": "our DFT code", "known_error": "In our tests on over 100 crystals, our DFT code's and VASP's mean charges of an element differed by 0.01 e in the median, and by about 0.3 e at most, in perchlorates, where our DFT code's match a calculation with all the electrons."}, "notes": ["Sites are numbered by element in the order of the structure's list, and are given only where an element's atoms differ by 0.05 e or more.", "A Bader charge is not an oxidation state: in a salt it's usually smaller, and in an alloy it also counts how the atoms share the space.", "Our own script averages the atoms' charges, and gives any maximum of the density on a bond between two like atoms of a non-metal or metalloid to those atoms.", "The values leave out spin–orbit coupling.", "The remaining notes are on the crystal's structure and ground state.", "r²SCAN can choose the wrong magnetic order, or give one to a crystal that really has none."], "caution": "The crystal's structure or ground state is in some doubt; see the notes after the results.", "structure": {"cell": {"a": 5.027, "b": 5.987, "c": 9.917, "beta": 92.35}, "sites": [["Cu", "1a", 0, 0, 0], ["Cu", "1a", 0.243, 0, 0.4977], ["Cu", "1b", 0.5023, 0.5, 0.8861], ["Sn", "1b", 0.8362, 0.5, 0.403], ["P", "1a", 0.4342, 0, 0.8051], ["P", "1a", 0.8019, 0, 0.2883], ["P", "1b", 0.2995, 0.5, 0.59], ["P", "1b", 0.961, 0.5, 0.0789], ["O", "1a", 0.0993, 0, 0.3221], ["O", "1a", 0.1347, 0, 0.8309], ["O", "1a", 0.4632, 0, 0.6527], ["O", "1a", 0.76, 0, 0.1345], ["O", "1b", 0.031, 0.5, 0.2321], ["O", "1b", 0.2631, 0.5, 0.7407], ["O", "1b", 0.5934, 0.5, 0.5608], ["O", "1b", 0.6564, 0.5, 0.0583], ["O", "2c", 0.0946, 0.299, 0.0132], ["O", "2c", 0.1354, 0.3084, 0.5175], ["O", "2c", 0.5842, 0.2, 0.8712], ["O", "2c", 0.6602, 0.2052, 0.3507]], "relaxed_in": "r²SCAN", "starting_structure": "a calculated one from the Materials Project"}, "values": {"mean_charges_e": {"Cu": 1.39, "Sn": 2.7, "P": 3.87, "O": -1.4}, "charges_of_unlike_sites_e": {"Cu1": 1.43, "Cu2": 1.32, "Cu3": 1.43, "O1": -1.44, "O2": -1.31, "O3": -1.42, "O4": -1.36, "O5": -1.46, "O6": -1.38, "O7": -1.49, "O8": -1.32, "O9": -1.35, "O10": -1.44, "O11": -1.33, "O12": -1.47}, "mean_basin_volumes_Å3": {"Cu": 10.2, "Sn": 10.3, "P": 2.8, "O": 15.1}}, "ground_state": {"method": "r²SCAN", "program": "our DFT code", "energy_above_hull_meV_per_atom": 80, "magnetic_order": "antiferromagnetic"}, "notes_on_the_results": {"notes": ["The remaining notes are on the crystal's structure and ground state.", "Without a U, the gap in r²SCAN of a compound with moments on an open d shell can be several times too narrow."]}, "run_times": {"this_property": ["Our DFT code, r²SCAN single point with Bader charges (48 atoms, 64 k-points, spin-polarised): 3.9 min on 16 vCPUs (AMD EPYC)."]}}